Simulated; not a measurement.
{"formula": "SrNb2O6", "space_group": "C2/m", "property": "lattice thermal conductivity", "of": {"temperature_K": 600}, "method": {"name": "the phonons' Boltzmann equation with three-phonon, four-phonon and isotope scattering, and wave-like tunnelling between branches, on forces from r²SCAN", "program": "Our DFT code, phono3py 4.13 and FourPhonon 1.3, with our own scripts for the force constants", "known_error": "In our test of r²SCAN near 300 K on 7 crystals with such strongly damped phonons, it was typically a factor of 1.4 from the measured value, and mostly too low."}, "notes": ["The crystal is taken as perfectly ordered, and any mixing of its elements on one kind of site, as in a solid solution, would usually lower the conductivity, and greatly if their masses differ widely.", "The conductivity is a mean over directions, for the perfect lattice as it is at 0 K, whether or not that survives to this temperature.", "The force constants were fitted to the forces in 158 randomly displaced supercells, with Born charges found by perturbation theory in our DFT code with r²SCAN.", "The strongest bonds set the cubic forces' share, which says little of a loosely held atom.", "The carriers' medians are weighted by the heat that each mode carries, and that of the free path needn't be the product of the other two. These medians follow whichever modes still carry the heat, so more scattering can raise them.", "The carriers' speed along a direction is only its part that way, and the figures that name no direction are of the mean.", "Branches are counted from the lowest at each wavevector.", "The phonons' mesh has 1,050 wavevectors, and a listed mode's share of the heat is that of all its equivalent wavevectors together. The modes nearest Γ also stand for the longer waves that the mesh misses, so their shares, and those of the lowest frequencies, depend on the mesh.", "Tunnelling between branches is in the conductivity, and is left out of the shares of the heat and of the medians.", "The grains' walls are taken to scatter every phonon. The values by axis within one grain have the bulk crystal's tunnelling.", "An element's sites are numbered in the order in which the structure lists them.", "Wavevectors q are in the reciprocal axes of the conventional cell.", "The remaining notes are on the crystal's structure and ground state.", "In a wide-gap oxide of Ti, V, Nb, Ta, Mo or W, the gap in r²SCAN is typically 0 to 15% below the measured edge of absorption, by our tests."], "caution": "Some of these results are doubtful; see the notes after them.", "values": {"conductivity_W_per_m_K": 3.2, "conductivity_by_axis_W_per_m_K": {"a": 2.7, "b": 4.6, "c": 2.1}, "principal_conductivities_W_per_m_K": [2.0, 3.1, 4.6], "isotopically_pure_conductivity_W_per_m_K": 3.3, "conductivity_in_100_nm_grains_W_per_m_K": 2.7, "conductivity_by_axis_within_one_100_nm_grain_W_per_m_K": {"a": 2.1, "b": 3.9, "c": 1.7}, "frequency_below_which_heat_is_carried_in_100_nm_grains_cm-1": {"50%": 88, "90%": 569}, "percent_of_heat_by_the_lowest_three_branches_in_100_nm_grains": 59, "lattice_thermal_diffusivity_mm2_per_s": 1.3, "isochoric_heat_capacity_MJ_per_m3_K": 2.59, "heat_carriers": {"median_free_path_nm": 8.9, "median_speed_km_per_s": 2.9, "median_lifetime_ps": 3.2, "percent_of_heat_capacity_that_carries_half_the_heat": 1.4}, "heat_carriers_along_the_best_direction": {"median_speed_km_per_s": 2.5, "median_lifetime_ps": 2.0, "percent_of_heat_capacity_that_carries_half_the_heat": 2.0}, "heat_carriers_along_the_worst_direction": {"median_speed_km_per_s": 1.9, "median_lifetime_ps": 4.7, "percent_of_heat_capacity_that_carries_half_the_heat": 0.46}, "frequency_below_which_heat_is_carried_cm-1": {"50%": 69, "90%": 502}, "percent_of_heat_by_frequency_cm-1": {"0 to 100": 63, "100 to 200": 16, "200 to 300": 4, "300 to 400": 5, "400 to 500": 2, "500 to 600": 3, "600 to 700": 2, "over 700": 5}, "percent_of_heat_by_branch": {"1": 22, "2": 25, "3": 20, "4": 4, "5": 3, "6": 2, "7 to 27": 25}, "modes_that_carry_the_most_heat": [{"branch": 1, "at": "q = (1/5, 0, −1/7)", "equivalent_wavevectors": 2, "frequency_cm-1": 20, "speed_km_per_s": 2.5, "lifetime_ps": 84, "percent_of_heat": 2.3}, {"branch": 1, "at": "q = (0, 1/15, 0)", "equivalent_wavevectors": 2, "frequency_cm-1": 15, "speed_km_per_s": 2.7, "lifetime_ps": 92, "percent_of_heat": 2.2}, {"branch": 3, "at": "q = (0, 1/15, 0)", "equivalent_wavevectors": 2, "frequency_cm-1": 40, "speed_km_per_s": 6.7, "lifetime_ps": 14, "percent_of_heat": 2.2}, {"branch": 2, "at": "q = (0, 1/15, 0)", "equivalent_wavevectors": 2, "frequency_cm-1": 21, "speed_km_per_s": 3.6, "lifetime_ps": 42, "percent_of_heat": 1.9}, {"branch": 2, "at": "q = (1/5, 0, 0)", "equivalent_wavevectors": 2, "frequency_cm-1": 25, "speed_km_per_s": 3.5, "lifetime_ps": 34, "percent_of_heat": 1.7}, {"branch": 1, "at": "q = (0, 0, 1/7)", "equivalent_wavevectors": 2, "frequency_cm-1": 23, "speed_km_per_s": 3.3, "lifetime_ps": 39, "percent_of_heat": 1.7}, {"branch": 2, "at": "q = (1/5, 0, −1/7)", "equivalent_wavevectors": 2, "frequency_cm-1": 24, "speed_km_per_s": 4.3, "lifetime_ps": 22, "percent_of_heat": 1.7}, {"branch": 3, "at": "q = (1/5, 1/15, 0)", "equivalent_wavevectors": 4, "frequency_cm-1": 60, "speed_km_per_s": 6.2, "lifetime_ps": 6.3, "percent_of_heat": 1.6}], "heat_capacity_weighted_anharmonic_linewidth_percent_of_frequency": 5.0, "cubic_forces_at_classical_thermal_displacements_percent_of_harmonic": 21, "four_phonon_percent_of_heat_carrying_phonons_scattering": 12, "tunnelling_percent_of_conductivity": 14}, "structure": {"cell": {"a": 9.989, "b": 3.868, "c": 7.539, "beta": 114.58}, "sites": [["Sr", "2a", 0, 0, 0], ["Nb", "4i", 0.1776, 0, 0.6214], ["O", "4i", 0.0153, 0, 0.6775], ["O", "4i", 0.3, 0, 0.4342], ["O", "4i", 0.3266, 0, 0.8626]], "relaxed_in": "r²SCAN", "starting_structure": "a calculated one from the Alexandria database"}, "ground_state": {"method": "r²SCAN", "program": "our DFT code", "energy_above_hull_meV_per_atom": 23, "magnetic_order": "none"}, "repeats": [{"of": "the phonons' Boltzmann equation", "report": ["Lattice thermal conductivity at 600 K: 3.23 W/(m K), as a mean over directions. phono3py solved the phonons' Boltzmann equation with three-phonon and isotope scattering, and FourPhonon's rates of four-phonon scattering. The force constants were fitted to the forces of VASP's r²SCAN in 158 randomly displaced supercells, with Born charges found by perturbation theory in our DFT code with r²SCAN. VASP repeated the displaced supercells, on our DFT code's structure, and its restoring forces differ by 0.4%. The whole fit was made again, to its forces alone.", "It is 2.68 along a, 4.55 along b and 2.08 along c, and its principal values are 2.01, 3.12 and 4.55. The lowest lies 15° from c.", "The heat capacity is 2.59 MJ/(m³ K). In displacements as large as classical thermal motion's, the cubic forces are 21% of the harmonic ones. The strongest bonds set that figure, which says little of a loosely held atom. Over all the modes, most of which carry little heat, the phonons' widths are on average 4.9% of their frequencies. Four-phonon collisions make 12% of the scattering of those that carry the heat.", "Half of the heat is carried by phonons below 69 cm⁻¹, and nine tenths below 504, in a spectrum that reaches 890. Half is carried by free paths of over 9.3 nm, in modes that hold 1.4% of the heat capacity. Half is carried by phonons that are faster than 2.9 km/s, and half by those that live longer than 3.2 ps. These medians follow whichever modes still carry the heat, so more scattering can raise them. Those figures are of the mean over directions. In the worst one, half of the heat is carried by modes that hold 0.46% of the heat capacity, and the carriers' velocities have a median component that way of 1.9 km/s, and their lifetimes a median of 4.8 ps. In the best, those are 2.0%, 2.6 km/s and 2.0 ps.", "It would be 13% higher without four-phonon scattering, the same with one isotope of each element, and the same by relaxation times, which treat every collision as resisting the flow. Tunnelling between modes gives 14% of it, or 0.47 W/(m K), which is left out of the shares of the heat above. Our own correction for the longest sound waves, which phono3py's mesh samples poorly, gives 10% of it. In grains of 100 nm, whose walls scatter every phonon, it is 2.67 W/(m K), or 83% as much. Tunnelling isn't calculated again for the mean values without four-phonon scattering, with one isotope of each element and in grains, but is held at 0.47 W/(m K).", "At 600 K its phonons are strongly damped. Heat then also shifts their frequencies, which is left out, and can change the value by a third or more.", "Any Born charges are our DFT code's, and the same programs solved the Boltzmann equation for both."], "run_times": {"this_calculation": ["phono3py and FourPhonon, phonon Boltzmann transport with three-phonon scattering and randomly sampled four-phonon processes, after a fit of force constants to given forces (9 atoms, 1,050 three-phonon q-points): 6.7 min on 16 vCPUs (AMD EPYC)."]}}], "notes_on_the_results": {"notes": ["The direction of the lowest principal value lies 15° from c.", "The conductivity would be 13% higher without four-phonon scattering, and unchanged in the relaxation-time approximation.", "Our own correction for the longest sound waves, which phono3py's mesh samples poorly, gives 10% of the conductivity.", "Tunnelling isn't calculated again for the mean values without four-phonon scattering, with one isotope of each element and in grains, but is held at 0.47 W/(m K).", "By the fitted force constants, the lowest optical mode at Γ is 112 cm⁻¹, moving the atoms mostly along b, with 66% of its kinetic energy on Sr and 27% on Nb; and the lowest mode of the waves that double the cell, at the zone-boundary point q = (1, 0, 0), is 53 cm⁻¹, with 52% of its kinetic energy on Sr, 31% on Nb and 16% on O (11% on O3).", "At 600 K its phonons are strongly damped. Heat then also shifts their frequencies, which is left out, and can change the value by a third or more.", "A separate calculation of its harmonic spectrum, by frozen waves, found no imaginary mode at its own wavevectors.", "The remaining notes are on the crystal's structure and ground state.", "The crystal lies 23 meV per atom above another structure of this formula, a measured one (COD 1530911) in space group P2_1/c."]}, "run_times": {"this_property": ["Our DFT code, r²SCAN single point, 160 runs: from 6 s (27 atoms, 2×2×2 k-mesh) to 40 s (45 atoms, 2×2×2 k-mesh) on 4 vCPUs (AMD EPYC), summing to 46 min.", "Our DFT code, r²SCAN single point, 2 runs (45 atoms, 12 k-points): 12 s each on 16 vCPUs (AMD EPYC).", "Our DFT code, r²SCAN DFPT permittivity and Born charges with their ground state (9 atoms, 72 k-points, further k-points of its own for the field's response): 9 s on 16 vCPUs (AMD EPYC).", "phono3py and FourPhonon, phonon Boltzmann transport with three-phonon scattering and randomly sampled four-phonon processes, after a fit of force constants to given forces (9 atoms, 1,050 three-phonon q-points): 4.3 min on 16 vCPUs (AMD EPYC)."]}}